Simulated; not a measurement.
{"material": "Ta₃B₄ on InGaAs₂(110)", "family": "metallic compounds on III–V and II–VI semiconductors", "design": {"semiconductor": "InGaAs2", "face": "(110)", "contact": "Ta3B4"}, "name": "Ta₃B₄ on InGaAs₂(110)", "semiconductor": "InGaAs2", "semiconductor_face": "(110)", "contact": "Ta3B4", "contact_structure": "relaxed from COD 1511517", "contact_space_group": "Immm", "spin": "none, so any magnetic order is left out", "terminating_element": null, "segregated_element": null, "method": "Periodic cells of alternating semiconductor and contact, each with two interfaces and its own orientation of the contact, which takes the strain. The learned potential PET-MAD chose each cell's endings and arrangement. Our DFT code then relaxed all but the semiconductor's middle in r²SCAN (PAW, 480 eV). A barrier joins r²SCAN's Fermi level to the bulk's HSE06 band edges through the electrostatic potential in that middle, with spin–orbit coupling in the valence edge. It and the interface energy are means of the cell's two interfaces. The interface energy is against the bulk semiconductor and the strained contact, whose strain energy is the learned potential's, at the chemical potentials given, which are in the middle of any range that is left free, and against the pure element for any added atoms. That with no reservoir has each cell at the potentials that favour it least, of those that the two crystals allow with the difference between the two mixed elements held as given. A relaxation has settled once its forces are under 0.12 eV/Å and the next step promises under 0.03 eV, or once they are under 0.35 eV/Å and two steps have gained under 0.03 eV.", "check_against_measurements": {"summary": "This method failed its comparison with measurements on such contacts. Against 47 published barriers of cleanly laid contacts on III–V crystals, nearly all pure metals and two on an antimony-covered face, it was 0.30 eV off (root mean square), and 0.19 eV too low on average. The difference between two contacts on one crystal was 0.22 eV off, which is worse than the 0.17 eV of predicting none, though the difference between two semiconductors under one metal did beat that. These compounds, the ordered alloys and interface energies are unchecked. So these values are this method's, and aren't known to be a real contact's.", "properties": {}}, "notes": ["with one cell, the barrier is that of the arrangement found, and another search could give a different one", "arsenic's chemical potential is against its layers as r²SCAN relaxed them, which lie much further apart than in grey arsenic", "every interface is clean and at 0 K; the search lets the outer 3 to 4 Å of each crystal mix, which for a reactive metal can take up most or all of the contact, as that may be only 11 Å thick", "the search is short and can miss the lowest arrangement, and the barriers have no image lowering or band bending", "the k-mesh is shifted to leave out the zone's centre, so states at a band's very edge aren't sampled; a negative barrier means that the Fermi level lies in the band, and its size is rough", "VASP supplied the band edges' small steps from the k-mesh to the true extrema, and the spin–orbit shift", "the two mixed elements' chemical potentials differ as the energies of formation of InAs and GaAs do, or as nearly as the contact allows", "InGaAs₂ is an ordered crystal, which stands for the alloy with equal parts"], "caution": "Some of these results are doubtful; see the notes after them.", "electron_barrier_eV": -0.23, "hole_barrier_eV": 0.75, "hse06_band_gap_eV": 0.52, "interface_energy_J_per_m2": 1.94, "interface_energy_with_no_reservoir_J_per_m2": 2.71, "values_are": "means over the cells", "cells_without_a_result": 0, "barrier_standard_error_eV": 0.14, "barrier_standard_error_is": "from the 0.14 eV by which such a contact's cells usually scatter", "chemical_potentials_against_the_elements_eV": {"In": -0.36, "Ga": -0.49, "As": -0.36, "Ta": -0.96, "B": -0.72}, "cells": [{"contact_face": "(001)", "contact_strains_percent": [3.6, 2.4], "area_angstrom2": 98.4, "formula": "As50B72Ga24In24Ta63", "electron_barrier_eV": -0.23, "hole_barrier_eV": 0.75, "interface_energy_J_per_m2": 1.94, "rough_electron_barriers_at_the_semiconductors_upper_and_lower_faces_from_the_field_in_its_middle_eV": [-0.12, -0.34], "k_mesh": [4, 4, 1], "largest_force_eV_per_angstrom": 0.058, "relaxation_settled": true, "thickest_mixed_layer_angstrom": 0.0, "contact_atoms": 135, "contact_atoms_over_3.6_angstrom_from_the_semiconductors": 93, "structure_from_the_learned_potential": {"lattice_angstrom": [[8.308, 5.92, 0.0], [-8.308, 5.92, 0.0], [5.079, -1.26, 40.782]], "species": ["Ta", "Ta", "Ta", "Ta", "Ta", "Ta", "Ta", "Ta", "Ta", "B", "B", "B", "B", "B", "B", "B", "B", "B", "B", "B", "B", "B", "B", "B", "B", "B", "B", "Ta", "Ta", "Ta", "Ta", "Ta", "Ta", "Ta", "Ta", "Ta", "As", "As", "As", "Ga", "As", "Ga", "As", "Ga", "Ga", "As", "As", "As", "As", "In", "In", "In", "In", "Ga", "Ga", "Ga", "As", "Ga", "As", "As", "As", "As", "In", "As", "In", "As", "In", "As", "In", "Ga", "As", "Ga", "As", "Ga", "As", "Ga", "As", "As", "In", "As", "In", "As", "In", "As", "In", "Ga", "As", "Ga", "As", "Ga", "As", "Ga", "As", "As", "In", "As", "In", "As", "In", "As", "In", "Ga", "As", "Ga", "As", "Ga", "As", "Ga", "As", "As", "As", "As", "As", "In", "In", "In", "In", "Ga", "Ga", "Ga", "Ga", "As", "As", "As", "As", "In", "In", "In", "In", "As", "As", "As", "As", "As", "Ta", "Ta", "Ta", "Ta", "Ta", "Ta", "Ta", "Ta", "Ta", "B", "B", "B", "B", "B", "B", "B", "B", "B", "B", "B", "B", "B", "B", "B", "B", "B", "B", "Ta", "Ta", "Ta", "Ta", "Ta", "Ta", "Ta", "Ta", "Ta", "Ta", "Ta", "Ta", "Ta", "Ta", "Ta", "Ta", "Ta", "Ta", "B", "B", "B", "B", "B", "B", "B", "B", "B", "B", "B", "B", "B", "B", "B", "B", "B", "B", "Ta", "Ta", "Ta", "Ta", "Ta", "Ta", "Ta", "Ta", "Ta", "B", "B", "B", "B", "B", "B", "B", "B", "B", "B", "B", "B", "B", "B", "B", "B", "B", "B", "Ta", "Ta", "Ta", "Ta", "Ta", "Ta", "Ta", "Ta", "Ta"], "cartesian_positions_angstrom": [[-3.409, 7.039, -15.892], [-0.642, 9.015, -15.886], [3.97, 8.355, -15.882], [-6.176, 5.069, -15.88], [0.284, 1.784, -15.876], [1.197, 6.386, -15.877], [-1.552, 4.419, -15.872], [3.063, 3.762, -15.871], [5.808, 5.721, -15.854], [-5.705, 7.378, -15.181], [-3.866, 4.739, -15.172], [-2.028, 2.108, -15.154], [-0.178, 11.314, -15.152], [1.659, 8.686, -15.156], [-2.952, 9.33, -15.154], [0.751, 4.088, -15.154], [-1.101, 6.722, -15.152], [3.507, 6.063, -15.151], [1.688, 2.776, -14.245], [-2.025, 8.022, -14.244], [-2.936, 3.424, -14.24], [2.579, 7.374, -14.23], [7.203, 6.706, -14.18], [-4.78, 6.042, -14.176], [0.735, 10.007, -14.175], [-0.182, 5.402, -14.153], [4.43, 4.729, -14.147], [-7.054, 6.412, -13.432], [3.058, 9.661, -13.426], [-1.58, 10.29, -13.416], [-0.616, 3.092, -13.414], [-2.493, 5.742, -13.41], [2.122, 5.099, -13.404], [-4.313, 8.31, -13.398], [4.864, 7.058, -13.39], [0.274, 7.722, -13.388], [-2.942, 3.459, -11.998], [7.239, 6.641, -11.969], [1.696, 2.757, -11.951], [4.414, 4.771, -11.868], [-2.012, 7.988, -11.862], [-0.155, 5.419, -11.832], [2.526, 7.473, -11.814], [0.79, 10.17, -11.774], [-4.806, 5.957, -11.711], [-0.047, 4.768, -9.394], [4.244, 4.533, -9.4], [0.121, 10.25, -9.33], [-4.315, 4.794, -9.3], [2.021, 3.148, -9.246], [-2.041, 8.803, -9.249], [2.255, 8.741, -9.251], [-2.189, 3.279, -9.223], [0.026, 11.807, -7.322], [4.227, 5.894, -7.28], [-0.014, 5.945, -7.224], [6.26, 7.306, -7.39], [-4.222, 5.954, -7.189], [-6.276, 7.326, -7.311], [2.136, 7.182, -7.218], [-2.108, 7.238, -7.217], [-4.154, 4.557, -5.193], [2.077, 8.88, -5.193], [0.0, 10.478, -5.193], [-2.077, 8.88, -5.193], [0.0, 4.557, -5.193], [-2.077, 2.96, -5.193], [4.154, 4.557, -5.193], [2.077, 2.96, -5.193], [-4.154, 5.92, -3.116], [2.077, 7.283, -3.116], [-8.308, 5.92, -3.116], [-2.077, 7.283, -3.116], [0.0, 5.92, -3.116], [6.231, 7.283, -3.116], [4.154, 5.92, -3.116], [-6.231, 7.283, -3.116], [-4.154, 4.557, -1.038], [2.077, 8.88, -1.038], [0.0, 10.478, -1.038], [-2.077, 8.88, -1.038], [0.0, 4.557, -1.038], [-2.077, 2.96, -1.038], [4.154, 4.557, -1.038], [2.077, 2.96, -1.038], [-4.154, 5.92, 1.038], [2.077, 7.283, 1.038], [-8.308, 5.92, 1.038], [-2.077, 7.283, 1.038], [0.0, 5.92, 1.038], [6.231, 7.283, 1.038], [4.154, 5.92, 1.038], [-6.231, 7.283, 1.038], [-4.154, 4.557, 3.116], [2.077, 8.88, 3.116], [0.0, 10.478, 3.116], [-2.077, 8.88, 3.116], [0.0, 4.557, 3.116], [-2.077, 2.96, 3.116], [4.154, 4.557, 3.116], [2.077, 2.96, 3.116], [-4.154, 5.92, 5.193], [2.077, 7.283, 5.193], [-8.308, 5.92, 5.193], [-2.077, 7.283, 5.193], [0.0, 5.92, 5.193], [6.231, 7.283, 5.193], [4.154, 5.92, 5.193], [-6.231, 7.283, 5.193], [4.169, 4.512, 7.26], [0.001, 4.54, 7.242], [-0.03, 10.486, 7.258], [-4.152, 4.572, 7.317], [2.061, 8.913, 7.246], [-2.09, 2.964, 7.273], [2.056, 2.948, 7.284], [-2.036, 8.806, 7.344], [4.084, 6.272, 8.914], [0.019, 5.891, 9.269], [-4.077, 5.99, 9.357], [0.05, 11.612, 9.466], [-6.243, 7.214, 9.351], [6.233, 7.295, 9.414], [2.001, 7.413, 9.417], [-1.996, 7.313, 9.523], [1.147, 9.496, 11.325], [0.197, 4.591, 11.602], [-2.455, 2.859, 11.651], [2.119, 2.281, 11.77], [-4.36, 5.4, 12.053], [-1.511, 7.401, 12.295], [4.88, 4.126, 12.294], [2.979, 6.831, 12.313], [7.724, 6.122, 12.324], [-3.844, 7.695, 13.692], [-2.066, 5.123, 13.706], [3.514, 9.098, 13.712], [-1.089, 9.708, 13.722], [2.582, 4.501, 13.725], [5.359, 6.444, 13.727], [-6.6, 5.753, 13.738], [0.741, 7.124, 13.741], [-0.205, 2.496, 13.766], [0.268, 4.817, 14.446], [2.126, 2.146, 14.464], [1.215, 9.401, 14.48], [-2.494, 2.818, 14.492], [4.893, 4.124, 14.489], [3.057, 6.775, 14.536], [7.681, 6.114, 14.547], [-4.327, 5.446, 14.557], [-1.564, 7.416, 14.559], [1.201, 3.485, 15.46], [-5.249, 6.762, 15.472], [-2.491, 8.73, 15.466], [-3.414, 4.14, 15.482], [0.291, 10.713, 15.478], [-0.648, 6.106, 15.475], [3.972, 5.456, 15.473], [2.131, 8.093, 15.483], [-1.568, 1.504, 15.492], [3.506, 3.139, 16.165], [6.283, 5.12, 16.178], [-1.103, 3.816, 16.189], [4.436, 7.762, 16.189], [1.658, 5.781, 16.186], [0.757, 1.179, 16.194], [-0.179, 8.412, 16.196], [-5.711, 4.468, 16.205], [-2.951, 6.434, 16.206], [-1.56, 1.509, 18.008], [3.975, 5.452, 18.0], [1.206, 3.482, 18.003], [-3.407, 4.138, 18.019], [2.13, 8.086, 18.011], [-0.64, 6.113, 18.014], [-5.255, 6.771, 18.017], [0.286, 10.718, 18.011], [-2.489, 8.745, 18.007], [6.283, 5.126, 18.694], [3.512, 3.152, 18.693], [0.745, 1.18, 18.702], [4.438, 7.755, 18.699], [1.668, 5.783, 18.696], [-1.101, 3.81, 18.699], [-5.717, 4.468, 18.706], [-0.179, 8.415, 18.701], [-2.948, 6.442, 18.705], [5.359, 6.439, 19.661], [2.591, 4.466, 19.66], [-0.178, 2.495, 19.664], [3.513, 9.071, 19.668], [0.744, 7.099, 19.664], [-2.024, 5.125, 19.668], [-6.641, 5.783, 19.669], [-1.103, 9.73, 19.663], [-3.871, 7.758, 19.666], [3.055, 6.767, 20.545], [0.286, 4.794, 20.546], [-2.485, 2.821, 20.549], [1.207, 9.4, 20.548], [-1.562, 7.428, 20.548], [-4.331, 5.454, 20.552], [7.669, 6.111, 20.547], [4.9, 4.138, 20.545], [2.132, 2.164, 20.547], [5.36, 6.44, 21.427], [2.593, 4.465, 21.426], [-0.178, 2.493, 21.429], [3.514, 9.072, 21.432], [0.746, 7.098, 21.429], [-2.025, 5.124, 21.433], [-6.64, 5.782, 21.434], [-1.102, 9.73, 21.428], [-3.871, 7.756, 21.432], [4.437, 7.756, 22.396], [1.669, 5.781, 22.393], [-1.101, 3.809, 22.399], [-5.718, 4.466, 22.405], [-0.177, 8.414, 22.398], [-2.946, 6.44, 22.4], [0.745, 1.177, 22.397], [6.284, 5.124, 22.397], [3.517, 3.15, 22.398], [3.977, 5.454, 23.078], [1.211, 3.478, 23.081], [-1.563, 1.507, 23.081], [2.131, 8.084, 23.083], [-0.637, 6.112, 23.082], [-3.411, 4.14, 23.092], [0.281, 10.715, 23.085], [-2.482, 8.744, 23.084], [-5.253, 6.768, 23.092]]}, "structure_relaxed_in_r2scan": {"lattice_angstrom": [[8.308, 5.92, 0.0], [-8.308, 5.92, 0.0], [5.069, -1.262, 40.772]], "species": ["Ta", "Ta", "Ta", "Ta", "Ta", "Ta", "Ta", "Ta", "Ta", "B", "B", "B", "B", "B", "B", "B", "B", "B", "B", "B", "B", "B", "B", "B", "B", "B", "B", "Ta", "Ta", "Ta", "Ta", "Ta", "Ta", "Ta", "Ta", "Ta", "As", "As", "As", "Ga", "As", "Ga", "As", "Ga", "Ga", "As", "As", "As", "As", "In", "In", "In", "In", "Ga", "Ga", "Ga", "As", "Ga", "As", "As", "As", "As", "In", "As", "In", "As", "In", "As", "In", "Ga", "As", "Ga", "As", "Ga", "As", "Ga", "As", "As", "In", "As", "In", "As", "In", "As", "In", "Ga", "As", "Ga", "As", "Ga", "As", "Ga", "As", "As", "In", "As", "In", "As", "In", "As", "In", "Ga", "As", "Ga", "As", "Ga", "As", "Ga", "As", "As", "As", "As", "As", "In", "In", "In", "In", "Ga", "Ga", "Ga", "Ga", "As", "As", "As", "As", "In", "In", "In", "In", "As", "As", "As", "As", "As", "Ta", "Ta", "Ta", "Ta", "Ta", "Ta", "Ta", "Ta", "Ta", "B", "B", "B", "B", "B", "B", "B", "B", "B", "B", "B", "B", "B", "B", "B", "B", "B", "B", "Ta", "Ta", "Ta", "Ta", "Ta", "Ta", "Ta", "Ta", "Ta", "Ta", "Ta", "Ta", "Ta", "Ta", "Ta", "Ta", "Ta", "Ta", "B", "B", "B", "B", "B", "B", "B", "B", "B", "B", "B", "B", "B", "B", "B", "B", "B", "B", "Ta", "Ta", "Ta", "Ta", "Ta", "Ta", "Ta", "Ta", "Ta", "B", "B", "B", "B", "B", "B", "B", "B", "B", "B", "B", "B", "B", "B", "B", "B", "B", "B", "Ta", "Ta", "Ta", "Ta", "Ta", "Ta", "Ta", "Ta", "Ta"], "cartesian_positions_angstrom": [[-3.391, 7.017, -15.878], [-0.618, 9.006, -15.874], [3.987, 8.336, -15.89], [-6.159, 5.052, -15.865], [0.302, 1.772, -15.883], [1.215, 6.366, -15.88], [-1.538, 4.403, -15.877], [3.08, 3.748, -15.88], [5.828, 5.708, -15.863], [-5.686, 7.359, -15.162], [-3.854, 4.727, -15.146], [-2.01, 2.089, -15.144], [-0.156, 11.302, -15.13], [1.679, 8.669, -15.14], [-2.94, 9.32, -15.141], [0.763, 4.075, -15.152], [-1.076, 6.7, -15.13], [3.529, 6.042, -15.147], [1.706, 2.769, -14.247], [-2.005, 8.007, -14.222], [-2.929, 3.421, -14.238], [2.597, 7.346, -14.225], [7.223, 6.691, -14.17], [-4.77, 6.033, -14.163], [0.766, 9.99, -14.172], [-0.165, 5.388, -14.171], [4.446, 4.706, -14.173], [-7.045, 6.422, -13.4], [3.079, 9.606, -13.388], [-1.568, 10.285, -13.398], [-0.591, 3.072, -13.403], [-2.468, 5.72, -13.369], [2.133, 5.072, -13.392], [-4.309, 8.314, -13.362], [4.88, 7.056, -13.372], [0.301, 7.698, -13.347], [-2.852, 3.381, -11.955], [7.226, 6.599, -11.876], [1.705, 2.744, -11.91], [4.439, 4.825, -11.826], [-2.02, 7.99, -11.856], [-0.162, 5.412, -11.791], [2.531, 7.446, -11.758], [0.779, 10.186, -11.783], [-4.837, 5.885, -11.685], [-0.071, 4.773, -9.372], [4.224, 4.512, -9.369], [0.106, 10.27, -9.351], [-4.369, 4.836, -9.305], [1.991, 3.14, -9.267], [-2.036, 8.793, -9.272], [2.236, 8.731, -9.258], [-2.237, 3.292, -9.273], [0.009, 11.804, -7.334], [4.235, 5.9, -7.277], [-0.015, 5.959, -7.22], [6.247, 7.331, -7.389], [-4.246, 5.986, -7.192], [-6.303, 7.341, -7.297], [2.135, 7.183, -7.203], [-2.114, 7.241, -7.213], [-4.154, 4.557, -5.193], [2.077, 8.88, -5.193], [0.0, 10.478, -5.193], [-2.077, 8.88, -5.193], [0.0, 4.557, -5.193], [-2.077, 2.96, -5.193], [4.154, 4.557, -5.193], [2.077, 2.96, -5.193], [-4.154, 5.92, -3.116], [2.077, 7.283, -3.116], [-8.308, 5.92, -3.116], [-2.077, 7.283, -3.116], [0.0, 5.92, -3.116], [6.231, 7.283, -3.116], [4.154, 5.92, -3.116], [-6.231, 7.283, -3.116], [-4.154, 4.557, -1.038], [2.077, 8.88, -1.038], [0.0, 10.478, -1.038], [-2.077, 8.88, -1.038], [0.0, 4.557, -1.038], [-2.077, 2.96, -1.038], [4.154, 4.557, -1.038], [2.077, 2.96, -1.038], [-4.154, 5.92, 1.038], [2.077, 7.283, 1.038], [-8.308, 5.92, 1.038], [-2.077, 7.283, 1.038], [0.0, 5.92, 1.038], [6.231, 7.283, 1.038], [4.154, 5.92, 1.038], [-6.231, 7.283, 1.038], [-4.154, 4.557, 3.116], [2.077, 8.88, 3.116], [0.0, 10.478, 3.116], [-2.077, 8.88, 3.116], [0.0, 4.557, 3.116], [-2.077, 2.96, 3.116], [4.154, 4.557, 3.116], [2.077, 2.96, 3.116], [-4.154, 5.92, 5.193], [2.077, 7.283, 5.193], [-8.308, 5.92, 5.193], [-2.077, 7.283, 5.193], [0.0, 5.92, 5.193], [6.231, 7.283, 5.193], [4.154, 5.92, 5.193], [-6.231, 7.283, 5.193], [4.173, 4.526, 7.25], [-0.014, 4.545, 7.229], [-0.044, 10.535, 7.274], [-4.178, 4.6, 7.31], [2.036, 8.937, 7.247], [-2.119, 2.998, 7.258], [2.057, 2.969, 7.291], [-2.026, 8.826, 7.351], [4.06, 6.315, 8.904], [-0.01, 5.88, 9.293], [-4.102, 5.984, 9.422], [-0.01, 11.737, 9.504], [-6.239, 7.268, 9.372], [6.175, 7.385, 9.412], [1.965, 7.413, 9.394], [-2.016, 7.327, 9.532], [1.003, 9.556, 11.093], [0.205, 4.567, 11.609], [-2.433, 2.844, 11.699], [2.119, 2.278, 11.795], [-4.387, 5.378, 12.032], [-1.47, 7.384, 12.27], [4.867, 4.069, 12.241], [2.971, 6.847, 12.295], [7.753, 6.068, 12.263], [-3.822, 7.647, 13.664], [-2.077, 5.139, 13.679], [3.535, 9.096, 13.678], [-1.056, 9.664, 13.67], [2.618, 4.499, 13.705], [5.379, 6.394, 13.713], [-6.576, 5.719, 13.706], [0.739, 7.101, 13.731], [-0.2, 2.443, 13.741], [0.271, 4.795, 14.447], [2.135, 2.123, 14.474], [1.243, 9.364, 14.467], [-2.485, 2.801, 14.486], [4.918, 4.096, 14.476], [3.078, 6.756, 14.52], [7.696, 6.093, 14.546], [-4.301, 5.427, 14.563], [-1.56, 7.378, 14.552], [1.22, 3.466, 15.412], [-5.244, 6.743, 15.451], [-2.472, 8.711, 15.454], [-3.397, 4.117, 15.467], [0.304, 10.687, 15.448], [-0.637, 6.078, 15.467], [3.993, 5.435, 15.461], [2.146, 8.079, 15.465], [-1.561, 1.48, 15.468], [3.521, 3.119, 16.155], [6.292, 5.092, 16.176], [-1.098, 3.793, 16.173], [4.457, 7.744, 16.185], [1.675, 5.76, 16.18], [0.765, 1.163, 16.19], [-0.158, 8.396, 16.187], [-5.704, 4.443, 16.193], [-2.943, 6.423, 16.215], [-1.549, 1.488, 17.998], [3.985, 5.433, 17.99], [1.218, 3.464, 17.992], [-3.396, 4.117, 18.007], [2.139, 8.061, 18.0], [-0.628, 6.091, 18.003], [-5.246, 6.751, 18.007], [0.294, 10.697, 18.002], [-2.479, 8.722, 17.997], [6.293, 5.108, 18.684], [3.524, 3.134, 18.684], [0.753, 1.159, 18.691], [4.447, 7.734, 18.689], [1.679, 5.765, 18.691], [-1.089, 3.79, 18.69], [-5.706, 4.448, 18.695], [-0.169, 8.393, 18.692], [-2.937, 6.42, 18.697], [5.369, 6.422, 19.651], [2.6, 4.45, 19.649], [-0.165, 2.478, 19.653], [3.524, 9.053, 19.658], [0.757, 7.081, 19.656], [-2.013, 5.105, 19.66], [-6.633, 5.766, 19.658], [-1.095, 9.712, 19.653], [-3.861, 7.739, 19.656], [3.063, 6.754, 20.54], [0.292, 4.778, 20.546], [-2.476, 2.805, 20.544], [1.215, 9.383, 20.542], [-1.551, 7.411, 20.541], [-4.326, 5.433, 20.548], [7.676, 6.095, 20.542], [4.906, 4.124, 20.539], [2.143, 2.15, 20.541], [5.368, 6.423, 21.426], [2.6, 4.45, 21.425], [-0.169, 2.476, 21.427], [3.524, 9.056, 21.429], [0.755, 7.08, 21.43], [-2.017, 5.106, 21.431], [-6.63, 5.766, 21.43], [-1.094, 9.713, 21.423], [-3.861, 7.74, 21.427], [4.446, 7.739, 22.39], [1.677, 5.767, 22.391], [-1.093, 3.791, 22.39], [-5.707, 4.45, 22.394], [-0.167, 8.397, 22.389], [-2.939, 6.423, 22.391], [0.754, 1.162, 22.387], [6.292, 5.108, 22.387], [3.522, 3.137, 22.386], [3.98, 5.436, 23.085], [1.215, 3.465, 23.087], [-1.554, 1.487, 23.086], [2.141, 8.066, 23.088], [-0.63, 6.098, 23.086], [-3.4, 4.121, 23.097], [0.291, 10.697, 23.083], [-2.477, 8.726, 23.08], [-5.244, 6.754, 23.09]]}}], "notes_on_the_results": {"notes": ["at electron barriers under 0.17 eV the Fermi level is inside r²SCAN's own conduction band, whose electrons may hold the barrier up", "the search could add or remove atoms at the chemical potentials given, as if from a reservoir, and the interface energy includes what that gained; had the two crystals been their only source, with pure elements left over or the alloy's proportions shifted, the same cells would give 2.71 J/m², or less if those elements reacted in turn", "the calculated gap is 0.2 to 0.4 eV narrower than the measured one"]}, "run_times": ["structure search with the learned potential PET-MAD, 3 runs (185 to 233 atoms): 783 to 1,081 s each on 16 vCPUs (AMD EPYC, Intel Xeon).", "r²SCAN relaxation in our DFT code (233 atoms): 226 s on 60 vCPUs (AMD EPYC).", "r²SCAN single point in our DFT code (233 atoms): 2,093 s on 60 vCPUs (Intel Xeon)."]}